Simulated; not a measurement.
{"series": "surface segregation, as the face changes (dopant: As; crystal: Si; cover: Cl)", "what_changes": "the face", "about": "These values are gathered from the members' own records, and the series may have further members that aren't given here. A pair of members is compared in the methods that have both. The methods disagree on it if two put it in opposite orders, each by more than any stated margin, and it's otherwise too close to tell if one is within that margin. Signs are counted likewise. A percentage is null where the mean size is within the margin. Agreement between methods doesn't show that they're right.", "quantities": [{"quantity": "the segregation energy from a deep layer to the lowest site in the outermost layer of the atoms that it replaces, with any cover left in place, in eV", "methods_and_checks": ["Plane-wave PAW DFT on slabs in the DFT code, with no zero-point terms. The structures were relaxed with r²SCAN+rVV10, and any other method is a single point on those. This sort of step missed our check against measurements. Against 6 measured segregation enthalpies on Si(001) and Ge(001), r²SCAN+rVV10 was off by 0.29 eV on average (53% of their mean size), and too low in 4. On the same structures the error was 0.30 eV (53%) in HSE06-D3(BJ), 0.26 eV (47%) in rev-vdW-DF2, 0.28 eV (51%) in RPBE. Of 9 differences over 0.3 eV between those cases, r²SCAN+rVV10 had the right sign in 8, and was off by 0.39 eV (72%) on average. The references are all one laboratory's, from growth that may not have reached equilibrium, and no compound was checked. RPBE has no dispersion term, so can put a state that dispersion binds, as it does a large adsorbed molecule, far too high. The methods' agreement is therefore also counted without it. "], "members": [{"member": "(001)-2×1", "note": "The program warned of one of its states in HSE06-D3(BJ).", "r²SCAN+rVV10": 0.81, "HSE06-D3(BJ)": 0.8, "rev-vdW-DF2": 0.71, "RPBE": 0.66}, {"member": "(110)", "note": "The program warned of one of its states in HSE06-D3(BJ).", "r²SCAN+rVV10": 0.34, "HSE06-D3(BJ)": 0.47, "rev-vdW-DF2": 0.25, "RPBE": 0.21}], "agreement": {"margin": 0.03, "all methods but RPBE": {"on_each_member's_sign": {"agree": 2, "disagree": 0}, "on_each_pair's_order": {"agree": 1, "disagree": 0}}, "all methods": {"on_each_member's_sign": {"agree": 2, "disagree": 0}, "on_each_pair's_order": {"agree": 1, "disagree": 0}}, "HSE06-D3(BJ) against r²SCAN+rVV10": {"on_each_member's_sign": {"agree": 2, "disagree": 0}, "on_each_pair's_order": {"agree": 1, "disagree": 0}, "mean_difference": 0.06, "mean_absolute_difference_as_percent_of_the_mean_size": 12.2, "mean_absolute_difference_in_changes_between_members_as_percent_of_their_mean_size": 29.8}, "rev-vdW-DF2 against r²SCAN+rVV10": {"on_each_member's_sign": {"agree": 2, "disagree": 0}, "on_each_pair's_order": {"agree": 1, "disagree": 0}, "mean_difference": -0.095, "mean_absolute_difference_as_percent_of_the_mean_size": 16.5, "mean_absolute_difference_in_changes_between_members_as_percent_of_their_mean_size": 2.1}, "RPBE against r²SCAN+rVV10": {"on_each_member's_sign": {"agree": 2, "disagree": 0}, "on_each_pair's_order": {"agree": 1, "disagree": 0}, "mean_difference": -0.14, "mean_absolute_difference_as_percent_of_the_mean_size": 24.3, "mean_absolute_difference_in_changes_between_members_as_percent_of_their_mean_size": 4.3}}}, {"quantity": "the segregation energy from a deep layer to the lowest site in the second outermost layer of the atoms that it replaces, with any cover left in place, in eV", "methods_and_checks": ["Plane-wave PAW DFT on slabs in the DFT code, with no zero-point terms. The structures were relaxed with r²SCAN+rVV10, and any other method is a single point on those. This sort of step missed our check against measurements. Against 6 measured segregation enthalpies on Si(001) and Ge(001), r²SCAN+rVV10 was off by 0.29 eV on average (53% of their mean size), and too low in 4. On the same structures the error was 0.30 eV (53%) in HSE06-D3(BJ), 0.26 eV (47%) in rev-vdW-DF2, 0.28 eV (51%) in RPBE. Of 9 differences over 0.3 eV between those cases, r²SCAN+rVV10 had the right sign in 8, and was off by 0.39 eV (72%) on average. The references are all one laboratory's, from growth that may not have reached equilibrium, and no compound was checked. RPBE has no dispersion term, so can put a state that dispersion binds, as it does a large adsorbed molecule, far too high. The methods' agreement is therefore also counted without it. "], "members": [{"member": "(001)-2×1", "note": "The program warned of one of its states in HSE06-D3(BJ).", "r²SCAN+rVV10": -0.08, "HSE06-D3(BJ)": -0.1, "rev-vdW-DF2": -0.06, "RPBE": -0.03}, {"member": "(110)", "note": "The program warned of one of its states in HSE06-D3(BJ).", "r²SCAN+rVV10": 0.04, "HSE06-D3(BJ)": 0.09, "rev-vdW-DF2": 0.03, "RPBE": 0.09}], "agreement": {"margin": 0.03, "all methods but RPBE": {"on_each_member's_sign": {"agree": 1, "disagree": 0, "too_close_to_tell": 1}, "on_each_pair's_order": {"agree": 1, "disagree": 0}}, "all methods": {"on_each_member's_sign": {"agree": 0, "disagree": 0, "too_close_to_tell": 2}, "on_each_pair's_order": {"agree": 1, "disagree": 0}}, "HSE06-D3(BJ) against r²SCAN+rVV10": {"on_each_member's_sign": {"agree": 2, "disagree": 0}, "on_each_pair's_order": {"agree": 1, "disagree": 0}, "mean_difference": 0.015, "mean_absolute_difference_as_percent_of_the_mean_size": 58.3, "mean_absolute_difference_in_changes_between_members_as_percent_of_their_mean_size": 58.3}, "rev-vdW-DF2 against r²SCAN+rVV10": {"on_each_member's_sign": {"agree": 1, "disagree": 0, "too_close_to_tell": 1}, "on_each_pair's_order": {"agree": 1, "disagree": 0}, "mean_difference": 0.005, "mean_absolute_difference_as_percent_of_the_mean_size": 25.0, "mean_absolute_difference_in_changes_between_members_as_percent_of_their_mean_size": 25.0}, "RPBE against r²SCAN+rVV10": {"on_each_member's_sign": {"agree": 1, "disagree": 0, "too_close_to_tell": 1}, "on_each_pair's_order": {"agree": 1, "disagree": 0}, "mean_difference": 0.05, "mean_absolute_difference_as_percent_of_the_mean_size": 83.3, "mean_absolute_difference_in_changes_between_members_as_percent_of_their_mean_size": 0.0}}}, {"quantity": "the segregation energy from a deep layer to a bare top site, whose covering atom goes to the gas as half a molecule, in eV", "methods_and_checks": ["Plane-wave PAW DFT on slabs in the DFT code, with no zero-point terms. The structures were relaxed with r²SCAN+rVV10, and any other method is a single point on those. This sort of step missed our check against measurements. Against 6 measured segregation enthalpies on Si(001) and Ge(001), r²SCAN+rVV10 was off by 0.29 eV on average (53% of their mean size), and too low in 4. On the same structures the error was 0.30 eV (53%) in HSE06-D3(BJ), 0.26 eV (47%) in rev-vdW-DF2, 0.28 eV (51%) in RPBE. Of 9 differences over 0.3 eV between those cases, r²SCAN+rVV10 had the right sign in 8, and was off by 0.39 eV (72%) on average. The references are all one laboratory's, from growth that may not have reached equilibrium, and no compound was checked. RPBE has no dispersion term, so can put a state that dispersion binds, as it does a large adsorbed molecule, far too high. The methods' agreement is therefore also counted without it. "], "members": [{"member": "(001)-2×1", "note": "The program warned of one of its states in HSE06-D3(BJ).", "r²SCAN+rVV10": 0.85, "HSE06-D3(BJ)": 0.78, "rev-vdW-DF2": 0.74, "RPBE": 0.41}, {"member": "(110)", "note": "The program warned of one of its states in HSE06-D3(BJ).", "r²SCAN+rVV10": 0.23, "HSE06-D3(BJ)": 0.21, "rev-vdW-DF2": 0.1, "RPBE": -0.44}], "agreement": {"margin": 0.03, "all methods but RPBE": {"on_each_member's_sign": {"agree": 2, "disagree": 0}, "on_each_pair's_order": {"agree": 1, "disagree": 0}}, "all methods": {"on_each_member's_sign": {"agree": 1, "disagree": 1}, "on_each_pair's_order": {"agree": 1, "disagree": 0}}, "HSE06-D3(BJ) against r²SCAN+rVV10": {"on_each_member's_sign": {"agree": 2, "disagree": 0}, "on_each_pair's_order": {"agree": 1, "disagree": 0}, "mean_difference": -0.045, "mean_absolute_difference_as_percent_of_the_mean_size": 8.3, "mean_absolute_difference_in_changes_between_members_as_percent_of_their_mean_size": 8.1}, "rev-vdW-DF2 against r²SCAN+rVV10": {"on_each_member's_sign": {"agree": 2, "disagree": 0}, "on_each_pair's_order": {"agree": 1, "disagree": 0}, "mean_difference": -0.12, "mean_absolute_difference_as_percent_of_the_mean_size": 22.2, "mean_absolute_difference_in_changes_between_members_as_percent_of_their_mean_size": 3.2}, "RPBE against r²SCAN+rVV10": {"on_each_member's_sign": {"agree": 1, "disagree": 1}, "on_each_pair's_order": {"agree": 1, "disagree": 0}, "mean_difference": -0.555, "mean_absolute_difference_as_percent_of_the_mean_size": 102.8, "mean_absolute_difference_in_changes_between_members_as_percent_of_their_mean_size": 37.1}}}]}